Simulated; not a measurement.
{"formula": "Cs3(NH3)4F3", "space_group": "I-43d", "property": "large polarons", "method": {"name": "r²SCAN, by Fröhlich's model and Feynman's solution of it, from the band masses, the Born charges and the vibrations at Γ", "program": "dft", "known_error": "In our tests on six simple semiconductors and halides, the electrons' coupling lay within 20% of the value that follows from measurements in five (listed by Devreese, arXiv:cond-mat/0004497) and was half of it in CuCl (whose measured phonon we took from memory), and holes, edges of d or f bands and compounds of Pb, Bi or Po weren't tested."}, "notes": ["Masses are in electron masses, at the polar phonons' energy from each band edge, and α is the Fröhlich coupling. The model leaves out short-range forces, which can trap a carrier whatever its α.", "The remaining notes are on the crystal's structure and ground state.", "The gap in r²SCAN is typically 20 to 30% too narrow, by our tests."], "structure": {"cell": {"a": 10.267}, "sites": [["Cs", "12a", 0.375, 0, 0.25], ["N", "16c", 0.0968, 0.0968, 0.0968], ["H", "48e", 0.0195, 0.0591, 0.1471], ["F", "12b", 0.875, 0, 0.25]], "relaxed_in": "r²SCAN", "starting_structure": "a calculated one from the Materials Project"}, "values": {"electron_frohlich_coupling": 4.27, "electron_polaron_binding_meV": 130, "electron_polaron_mass_m_e": 1.2, "hole_frohlich_coupling": 13.0, "hole_polaron_binding_meV": null, "hole_polaron_mass_m_e": null, "mean_longitudinal_polar_phonon_meV": 29}, "ground_state": {"method": "r²SCAN", "program": "dft", "energy_above_hull_meV_per_atom": 0, "magnetic_order": "none"}, "notes_on_the_results": {"notes": ["ε∞ is 2.33 and ε₀ is 6.71, and 1/ε∞ − 1/ε₀, as a mean over directions, is 0.280. The longitudinal polar modes that screen most lie between 16 and 77 meV. One mean stands for them only roughly.", "Electrons, at Γ: the conductivity mass is 0.44, and α uses ⟨√m⟩² = 0.44. Summed over the polar modes, α is 4.27, and with a mean phonon of 29 meV the length √(ħ/2mω) is 17.4 Å. The polaron is bound by 130 meV, and its mass is 1.2.", "Holes, at Γ: the conductivity mass is 4.3, and α uses ⟨√m⟩² = 4.1, over 3 bands. Summed over the polar modes, α is 13.01, and with a mean phonon of 29 meV the length √(ħ/2mω) is 5.7 Å. The polaron is bound by 596 meV, and its mass is 1800. The bands' mixing, which is left out, would make the polaron heavier. The polaron's binding and mass count as no value, since so strongly coupled a carrier may well trap itself and hop, which a large polaron's model doesn't describe."]}, "run_times": {"this_property": ["r²SCAN DFPT Γ-point phonons, permittivity and Born charges with their ground state (44 atoms, 3×3×3 k-mesh, further k-points of its own for the field's response): 67 s on 16 vCPUs (Intel Xeon).", "r²SCAN single point with band energies (44 atoms, 3×3×3 k-mesh, bands at 49 k-points): 41 s on 16 vCPUs (Intel Xeon).", "Together these used 29 vCPU-minutes."]}}